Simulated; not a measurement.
{"material": "amorphous La₆₄Si₃₆ oxide", "family": "silicate, aluminate and oxynitride glasses", "design": {"Al": 0, "Mg": 0, "Sr": 0, "La": 64, "Y": 0, "Sc": 0, "Ta": 0, "Ti": 0, "nitrogen": 0}, "nominal_atomic_percent": {"La": 23.88, "Si": 13.43, "O": 62.69}, "method": "A learned potential (a NEP fitted to r²SCAN) cooled 16 melts of about 402 atoms from 3560 K at 7 K/ps in LAMMPS. Anions were kept from pairing in the melts, and any percentage of N in the name is of the anions. The densities and neighbours are the potential's, at 300 K, over the 16 that stayed amorphous. The mean coordination counts the anions around a cation, which lie within 3.2 Å of La and 2.1 Å of Si. The neighbours are counted in the same way. The rest are means over small cells, which the potential quenched faster. r²SCAN in the DFT code relaxed the atoms without spin, in a cell whose volume the potential had set, and HSE06 was run on the result. A gap lies between a cell's highest filled and lowest empty levels at Γ, so tail and defect states count. The formation energy is from the elements' crystals and O₂ and N₂ molecules, with no correction. The quench is many orders of magnitude faster than any real melt's, and the glass has no hydrogen or pores, so a deposited film may be denser or lighter. This composition may crystallise or unmix when it is really melted.", "check_against_measurements": {"summary": "This method's density was compared with 56 measurements on bulk silicate, aluminate and oxynitride glasses, of which 23 were new after the potential's last refit. It was 4% low on average and 11% low at worst, in the only glass with Ta, and a change between two glasses was off by 3.7% (root mean square). Only one glass had Ti, and every one with nitrogen also had Mg, Sr, Sc, Y or La. The number density is the same quantity over the known mean mass, so it has the same errors. No deposited film was compared, and nor was any gap, formation energy or coordination number.", "properties": {"density": {"bar": "met", "least_change_taken_as_resolved": "8%"}, "number density": {"bar": "met", "least_change_taken_as_resolved": "8%"}}}, "density_g_per_cm3": {"mean": 5.138, "standard_error": 0.011}, "atoms_per_nm3": {"mean": 65.871, "standard_error": 0.135}, "mean_coordination": {"mean": 6.108, "standard_error": 0.012}, "formation_energy_ev_per_atom": {"mean": -3.474, "standard_error": 0.005}, "r2scan_gap_ev": {"mean": 4.383, "standard_error": 0.052}, "hse06_gap_ev": {"mean": 5.501, "standard_error": 0.059}, "each_glass_density_g_per_cm3": [5.161, 5.167, 5.161, 5.211, 5.124, 5.105, 5.133, 5.084, 5.156, 5.086, 5.128, 5.156, 5.194, 5.052, 5.122, 5.169], "neighbours": {"La": {"O": {"number": 7.294, "distance_angstrom": 2.568}}, "Si": {"O": {"number": 4.001, "distance_angstrom": 1.639}}}, "small_cells": {"asked": 6, "relaxed": 6, "with_hse06": 6, "whose_relaxation_ended_early": 0, "with_crystalline_order": 0}, "run_times": ["a learned potential's quench at 7 K/ps in LAMMPS, 4 melts to a run, 4 runs (402 atoms): 2,637 to 2,974 s each on 4 vCPUs (AMD EPYC).", "a learned potential's quench of 6 small cells in LAMMPS (83 atoms): 194 s on 4 vCPUs (AMD EPYC).", "r²SCAN relaxation, 6 runs (78 to 83 atoms): 36 to 87 s each on 16 vCPUs (AMD EPYC, Intel Xeon).", "r²SCAN single point, 6 runs (78 to 83 atoms): 8 to 14 s each on 16 vCPUs (AMD EPYC, Intel Xeon).", "HSE06 single point, 6 runs (78 to 83 atoms): 14 to 46 s each on 16 vCPUs (AMD EPYC, Intel Xeon)."]}